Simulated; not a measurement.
{"formula": "Ca3PtGa3Si2", "space_group": "P-62m", "property": "relaxed structure and formation energy", "method": {"name": "r²SCAN", "program": "dft", "known_error": "On alloys and other crystals with few anions or none in our tests, it missed measured formation enthalpies by 0.05 eV per atom and volumes by 1.5% on average. Its competing phases and elements may have used any of our builds. Put on one zero, their energies agreed within 0.13 meV per atom in nine of ten, but about one magnetic run in fifty ended in another state."}, "notes": ["A learned potential took the relaxation's first steps, and DFT finished it. No distortion of lower symmetry was looked for, except any that an order of spins or orbitals brings, so the crystal may be unstable against one.", "The values with spin–orbit coupling rest on a further run, with no atom moved. All the others leave it out.", "The hull is built from a list of measured and predicted phases of these elements, in the same method. Most of those were relaxed by a learned potential and then loosely by DFT, which in a few left the potential's cell as it was.", "In our tests the cohesive energies of 22 transition metals missed by 0.4 eV per atom on average, and a compound carries its elements' errors in proportion.", "The states at the Fermi level are averaged over about 0.1 eV.", "The formation energy is relative to fcc Ca, fcc Pt, α-Ga and diamond Si.", "Our list of phases has no other structure of this formula, so none was compared."], "values": {"formation_energy_eV_per_atom": -0.672, "energy_above_hull_meV_per_atom": 90, "cohesive_energy_eV_per_atom": 3.98, "band_gap_eV": 0.0, "states_at_fermi_level_per_eV_per_atom": 0.28, "unenhanced_sommerfeld_coefficient_mJ_per_K2_per_mol_of_atoms": 0.66, "density_g_per_cm3": 5.43, "volume_Å3_per_atom": 19.72, "magnetic_order": "none", "formation_energy_with_spin_orbit_eV_per_atom": -0.667, "band_gap_with_spin_orbit_eV": 0.0, "states_at_fermi_level_with_spin_orbit_per_eV_per_atom": 0.28, "dimensions_of_bonding": 3, "is_polar": false, "nearest_neighbours_Å": {"Ga–Si": 2.68, "Pt–Ga": 2.72, "Ca–Pt": 2.91}, "neighbours": {"Ca": "1 Pt at 2.91 Å, 4 Si at 2.99 Å, 6 Ga (2 at 3.18 and 4 at 3.33 Å) and 4 Ca at 3.55 Å", "Pt": "6 Ga at 2.72 Å and 3 Ca at 2.91 Å", "Ga": "2 Si at 2.68 Å, 2 Pt at 2.72 Å, 2 Ga at 2.83 Å and 6 Ca (2 at 3.18 and 4 at 3.33 Å)", "Si": "3 Ga at 2.68 Å and 6 Ca at 2.99 Å"}, "shortest_distances_of_other_pairs_Å": {"Si–Si": 3.97}, "lowest_mixture_of_other_formulas": [{"formula": "CaGa2", "space_group": "P6_3/mmc", "share_of_atoms": 0.5, "formation_energy_eV_per_atom": -0.601, "structure_is_from": "the Materials Project"}, {"formula": "Ca2PtSi3", "space_group": "P6/mmm", "share_of_atoms": 0.333, "formation_energy_eV_per_atom": -0.848, "structure_is_by_analogy": true}, {"formula": "CaPtSi", "space_group": "P2_13", "share_of_atoms": 0.167, "formation_energy_eV_per_atom": -1.071, "structure_is_from": "the Materials Project"}], "energy_above_that_mixture_meV_per_atom": 90}, "structure": {"cell": {"a": 6.875, "c": 4.336}, "sites": [["Ca", "3f", 0.424, 0, 0], ["Pt", "1a", 0, 0, 0], ["Ga", "3g", 0.7619, 0, 0.5], ["Si", "2d", "1/3", "2/3", 0.5]], "relaxed_in": "r²SCAN", "before_relaxation": {"source": "a calculated one from the Alexandria database", "space_group": "P-62m", "cell": {"a": 6.91, "c": 4.371}, "sites": [["Ca", "3f", 0.4245, 0, 0], ["Pt", "1a", 0, 0, 0], ["Ga", "3g", 0.7616, 0, 0.5], ["Si", "2d", "1/3", "2/3", 0.5]]}}, "notes_on_the_results": {"notes": ["No moments survive from a start with parallel spins."]}, "run_times": {"relaxation_and_ground_state": ["The learned potential PET-MAD, first guess at the structure, which DFT may not use (9 atoms): 12 s on 4 vCPUs (AMD EPYC).", "r²SCAN single point, 4 runs (9 atoms): from 11 s (96 k-points, spin-polarised) to 20 s (200 k-points, spin-polarised, light settings) on 4 vCPUs, summing to 54 s.", "r²SCAN relaxation, 2 runs (9 atoms): 5 s (324 k-points, 5 steps) and 9 s (588 k-points, 4 steps) on 16 vCPUs (AMD EPYC).", "r²SCAN single point with band energies (9 atoms, 324 k-points, bands at 130 k-points): 11 s on 16 vCPUs (AMD EPYC).", "r²SCAN single point with density of states (9 atoms, 175 k-points, 1,400-point k-mesh for the density of states): 31 s on 4 vCPUs (Intel Xeon).", "r²SCAN+SOC single point with density of states (9 atoms, 175 k-points, 1,400-point k-mesh for the density of states): 16 s on 16 vCPUs (AMD EPYC).", "Together these used 17 vCPU-minutes."]}}